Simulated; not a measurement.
{"formula": "Nb3VO8", "space_group": "Cm", "property": "plasma frequency and Fermi velocity", "method": {"name": "r²SCAN+U (U = 1 eV on V)", "program": "The DFT code and BoltzTraP2 26.3.1", "known_error": "In our tests on 28 metals, its plasma frequencies missed the measured ones by 13% in the median and were mostly too high, most of all in the magnets Fe and FeSn, at 1.7 and 2.6 times the measured."}, "notes": ["BoltzTraP2 interpolated the bands from 1874 irreducible k-points. The sums over the Fermi surface are at 300 K, without spin–orbit coupling. The plasma frequency is Drude's, unscreened. All electrons are taken to have one mean free path λ, which isn't calculated. Correlations that make electrons heavier are left out.", "These figures depend on the U, and this method can leave a real Mott insulator metallic.", "These are the figures of the magnetic order that is given, and can change much with that order.", "The remaining notes are on the crystal's structure and ground state.", "r²SCAN+U can choose the wrong magnetic order, or give one to a crystal that really has none."], "caution": "The crystal's structure or ground state is in some doubt; see the notes after the results.", "structure": {"cell": {"a": 12.444, "b": 3.979, "c": 6.74, "beta": 106.75}, "sites": [["Nb", "2a", 0, 0, 0], ["Nb", "2a", 0.1028, 0, 0.5874], ["Nb", "2a", 0.791, 0, 0.5633], ["V", "2a", 0.6941, 0, 0.9842], ["O", "2a", 0.0404, 0, 0.2999], ["O", "2a", 0.1501, 0, 0.9208], ["O", "2a", 0.2735, 0, 0.607], ["O", "2a", 0.5262, 0, 0.9958], ["O", "2a", 0.6324, 0, 0.6347], ["O", "2a", 0.7554, 0, 0.2881], ["O", "2a", 0.8448, 0, 0.9182], ["O", "2a", 0.9555, 0, 0.6456]], "relaxed_in": "r²SCAN+U (U = 1 eV on V)", "starting_structure": "a calculated one from the Alexandria database"}, "values": {"plasma_frequency_eV": 1.8, "rms_fermi_velocity_1e5_m_per_s": 3.34, "resistivity_times_mean_free_path_1e-16_ohm_m2": 57.2, "lowest_plasma_frequency_eV": 0.38, "highest_plasma_frequency_eV": 2.72, "resistivity_times_mean_free_path_along_best_axis_1e-16_ohm_m2": 25.7, "resistivity_times_mean_free_path_along_worst_axis_1e-16_ohm_m2": 486, "spin_polarisation_of_current_percent": -2}, "ground_state": {"method": "r²SCAN+U", "program": "dft", "energy_above_hull_meV_per_atom": 54, "magnetic_order": "ferromagnetic"}, "notes_on_the_results": {"notes": ["The plasma frequency is 2.72 eV along b, 1.48 along a and 0.38 normal to the ab plane, with a root mean square of 1.80.", "The resistivity times λ is 25.7 × 10⁻¹⁶ Ω m² along b, 87.5 along a and 486 normal to the ab plane, with a harmonic mean of 57.2.", "The mean plasma frequency is 1.26 eV for the majority spin and 1.28 eV for the minority spin, which add in squares. In these sums the two spins have 0.11 and 0.04 states per eV and atom, with root-mean-square velocities of 2.78 and 4.44 × 10⁵ m/s. With one relaxation time, the current's spin polarisation is 2%, in favour of the minority spin.", "The remaining notes are on the crystal's structure and ground state.", "The crystal comes out as a metal with its U, which suits insulators: a U favours moments, and an order of charges or orbitals that would open a gap can be missed."]}, "run_times": {"this_property": ["r²SCAN+U single point with band energies, 6 runs (12 atoms, 630 k-points, spin-polarised): from 53 s to 88 s (both of those: bands at 320 k-points) on 16 vCPUs (AMD EPYC), summing to 7.0 min.", "BoltzTraP2, band interpolation and Boltzmann transport, 3 runs (12 atoms, 6 bands): from 3 s (254 irreducible k-points) to 13 s (1,874 irreducible k-points) on 4 vCPUs (Intel Xeon), summing to 20 s.", "Together these used 1.9 vCPU-hours."]}}